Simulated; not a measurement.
{"formula": "Ba2Sc2O5", "space_group": "P4/mmm", "property": "dielectric response", "method": {"name": "r²SCAN perturbation theory, at 0 K", "program": "dft", "known_error": "In our tests against measurements, in r²SCAN, electronic permittivities under 5, in transition metals' compounds, were typically 10% off (4 crystals), and static ones from 20 to 40 were 16% off (20, mostly measured at room temperature)."}, "notes": ["The indices and the reflectance, at normal incidence, hold well below the gap and above the vibrations, and the polarisability is by Clausius and Mossotti's relation. A single permittivity is a mean over directions, and the single index and the reflectance follow from the mean electronic permittivity. The principal indices are listed lowest first, and the birefringence is their spread.", "Tensors have x along a and y in the plane of a and b, and a Born tensor is that of the atom at its site's listed position, with a row for each direction of the field. An element's sites are numbered in the structure's order.", "The listed frequencies are harmonic, at Γ and transverse, with each degenerate set given once. Stability away from Γ wasn't calculated.", "The remaining notes are on the crystal's structure and ground state.", "The gap in r²SCAN is typically 20 to 30% too narrow, by our tests."], "caution": "The crystal's structure or ground state is in some doubt; see the notes after the results.", "structure": {"cell": {"a": 4.143, "c": 8.227}, "sites": [["Ba", "1a", 0, 0, 0], ["Ba", "1b", 0, 0, 0.5], ["Sc", "2h", 0.5, 0.5, 0.2389], ["O", "1c", 0.5, 0.5, 0], ["O", "4i", 0, 0.5, 0.2791]], "relaxed_in": "r²SCAN", "starting_structure": "a calculated one from the Alexandria database"}, "values": {"static_permittivity": 26.3, "electronic_permittivity": 4.14, "ionic_permittivity": 22.1, "refractive_index": 2.04, "principal_refractive_indices": [2.021, 2.043, 2.043], "birefringence": 0.022, "reflectance_below_the_gap": 0.116, "electronic_polarisability_Å3_per_formula_unit": 17.2, "static_permittivity_tensor": [[22.7, 0, 0], [0, 22.7, 0], [0, 0, 33.4]], "electronic_permittivity_tensor": [[4.17, 0, 0], [0, 4.17, 0], [0, 0, 4.08]], "born_charges_e": [{"site": "Ba1", "mean": 2.65, "tensor": [[2.64, 0, 0], [0, 2.64, 0], [0, 0, 2.66]]}, {"site": "Ba2", "mean": 2.73, "tensor": [[2.32, 0, 0], [0, 2.32, 0], [0, 0, 3.54]]}, {"site": "Sc", "mean": 3.76, "tensor": [[4.23, 0, 0], [0, 4.23, 0], [0, 0, 2.82]]}, {"site": "O1", "mean": -2.37, "tensor": [[-1.81, 0, 0], [0, -1.81, 0], [0, 0, -3.48]]}, {"site": "O2", "mean": -2.63, "tensor": [[-3.65, 0, 0], [0, -2.16, 0], [0, 0, -2.09]]}], "infrared_active_frequencies_cm-1": [78, 86, 154, 162, 241, 286, 323, 446, 739], "permittivity_that_each_adds": [7.65, 2.23, 2.94, 0.94, 0.08, 6.21, 0.99, 0.89, 0.18], "other_optical_frequencies_cm-1": [141, 156, 221, 278, 292, 446, 489], "highest_polar_longitudinal_frequency_cm-1": 800}, "ground_state": {"method": "r²SCAN", "program": "dft", "energy_above_hull_meV_per_atom": 48, "magnetic_order": "none"}, "notes_on_the_results": {"notes": ["Of the 22.1 that the ions add to the mean permittivity, 7.65 comes from the vibration at 78 cm⁻¹ (kinetic energy 57% Ba, 31% O and 12% Sc), 6.21 from that at 286 cm⁻¹ (50% Sc and 49% O) and 2.94 from that at 154 cm⁻¹ (39% Ba, 36% O and 24% Sc). The polar vibrations' mean frequency, weighted by what each adds and taken over inverse squares, is 110 cm⁻¹.", "The lowest optical vibration's kinetic energy is 57% Ba, 31% O and 12% Sc, and the highest one's 88% O and 11% Sc.", "The structure's symmetry forbids piezoelectricity.", "The remaining notes are on the crystal's structure and ground state.", "Another structure of this formula, one from the Materials Project in space group Pbam, lies 29 meV per atom below the crystal."]}, "run_times": {"this_property": ["r²SCAN DFPT Γ-point phonons, permittivity and Born charges with their ground state (9 atoms, 100 k-points, further k-points of its own for the field's response): 20 s on 16 vCPUs (AMD EPYC)."]}}